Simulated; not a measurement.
{"formula": "VRhAs", "space_group": "Pnma", "property": "lattice thermal conductivity", "of": {"temperature_K": 300}, "method": {"name": "the phonons' Boltzmann equation with three-phonon, four-phonon and isotope scattering but none by spins, and wave-like tunnelling between branches, on forces from r²SCAN", "program": "The DFT code, phono3py 4.13 and FourPhonon 1.3, with our own scripts for the force constants", "known_error": "In our test of r²SCAN near 300 K on 44 crystals that are bonded in three dimensions, it lay typically 13% above single crystals' measured values and 50% above polycrystals', and one in ten was off by a factor of 2. None of those was a metal or a magnet, or held hydrogen."}, "notes": ["The crystal is taken as perfectly ordered, and any mixing of its elements on one kind of site, as in a solid solution, would usually lower the conductivity, and greatly if their masses differ widely.", "The conductivity is a mean over directions, for the perfect lattice as it is at 0 K, whether or not that survives to this temperature.", "The force constants were fitted to the forces in 118 randomly displaced supercells, without the long-range forces of Born charges, for which the crystal's gap in r²SCAN is too narrow.", "The forces are those of the antiferromagnetic state that was calculated, at 0 K. Heat that the spins carry is left out, and so is their scattering of phonons. That scattering would lower the lattice's part, above all where the spins are disordered. In our test at 300 K, MnF₂, MnO and MnTe, and NiO and Fe₂O₃ with a U, came out at 0.7 to 1.4 times their measured conductivities, but Cr₂O₃ at 3.4 times.", "The strongest bonds set the cubic forces' share, which says little of a loosely held atom.", "The carriers' medians are weighted by the heat that each mode carries, and that of the free path needn't be the product of the other two. These medians follow whichever modes still carry the heat, so more scattering can raise them.", "Branches are counted from the lowest at each wavevector.", "The phonons' mesh has 637 wavevectors, and a listed mode's share of the heat is that of all its equivalent wavevectors together. The modes nearest Γ also stand for the longer waves that the mesh misses, so their shares, and those of the lowest frequencies, depend on the mesh.", "Tunnelling between branches is in the conductivity, and is left out of the shares of the heat and of the medians.", "The grains' walls are taken to scatter every phonon. The values by axis within one grain have the bulk crystal's tunnelling.", "The heat capacity and the diffusivity too are the vibrations' alone.", "Wavevectors q are in the reciprocal axes of the conventional cell.", "The remaining notes are on the crystal's structure and ground state.", "r²SCAN can choose the wrong magnetic order, or give one to a crystal that really has none."], "caution": "The crystal's structure or ground state is in some doubt; see the notes after the results.", "values": {"conductivity_W_per_m_K": 7.9, "conductivity_by_axis_W_per_m_K": {"a": 7.4, "b": 8.4, "c": 8.0}, "isotopically_pure_conductivity_W_per_m_K": 7.9, "conductivity_in_100_nm_grains_W_per_m_K": 5.2, "conductivity_by_axis_within_one_100_nm_grain_W_per_m_K": {"a": 4.8, "b": 5.7, "c": 5.0}, "frequency_below_which_heat_is_carried_in_100_nm_grains_cm-1": {"50%": 89, "90%": 182}, "percent_of_heat_by_the_lowest_three_branches_in_100_nm_grains": 57, "lattice_thermal_diffusivity_mm2_per_s": 3.0, "isochoric_heat_capacity_MJ_per_m3_K": 2.61, "heat_carriers": {"median_free_path_nm": 35, "median_speed_km_per_s": 2.9, "median_lifetime_ps": 11, "percent_of_heat_capacity_that_carries_half_the_heat": 1.2}, "frequency_below_which_heat_is_carried_cm-1": {"50%": 73, "90%": 160}, "percent_of_heat_by_frequency_cm-1": {"0 to 40": 23, "40 to 60": 19, "60 to 80": 13, "80 to 100": 15, "100 to 120": 10, "120 to 140": 5, "140 to 160": 4, "160 to 180": 3, "180 to 200": 3, "over 200": 4}, "percent_of_heat_by_branch": {"1": 26, "2": 17, "3": 27, "4": 5, "5": 6, "6": 2, "7 to 36": 17}, "modes_that_carry_the_most_heat": [{"branch": 3, "at": "q = (1/7, 0, 0)", "equivalent_wavevectors": 2, "frequency_cm-1": 39, "speed_km_per_s": 5.1, "lifetime_ps": 70, "percent_of_heat": 3.6}, {"branch": 3, "at": "q = (0, 1/13, 0)", "equivalent_wavevectors": 2, "frequency_cm-1": 38, "speed_km_per_s": 5.6, "lifetime_ps": 60, "percent_of_heat": 3.1}, {"branch": 3, "at": "q = (1/7, 0, 1/7)", "equivalent_wavevectors": 4, "frequency_cm-1": 57, "speed_km_per_s": 5.5, "lifetime_ps": 28, "percent_of_heat": 2.6}, {"branch": 3, "at": "q = (0, 0, 1/7)", "equivalent_wavevectors": 2, "frequency_cm-1": 40, "speed_km_per_s": 6.0, "lifetime_ps": 44, "percent_of_heat": 2.6}, {"branch": 3, "at": "q = (0, 1/13, 1/7)", "equivalent_wavevectors": 4, "frequency_cm-1": 54, "speed_km_per_s": 5.6, "lifetime_ps": 25, "percent_of_heat": 2.3}, {"branch": 3, "at": "q = (1/7, 1/13, 1/7)", "equivalent_wavevectors": 8, "frequency_cm-1": 68, "speed_km_per_s": 5.3, "lifetime_ps": 12, "percent_of_heat": 1.9}, {"branch": 1, "at": "q = (1/7, 1/13, 0)", "equivalent_wavevectors": 4, "frequency_cm-1": 28, "speed_km_per_s": 2.8, "lifetime_ps": 74, "percent_of_heat": 1.8}, {"branch": 2, "at": "q = (0, 0, 1/7)", "equivalent_wavevectors": 2, "frequency_cm-1": 21, "speed_km_per_s": 3.2, "lifetime_ps": 100, "percent_of_heat": 1.7}], "heat_capacity_weighted_anharmonic_linewidth_percent_of_frequency": 0.81, "cubic_forces_at_classical_thermal_displacements_percent_of_harmonic": 18, "four_phonon_percent_of_heat_carrying_phonons_scattering": 4, "tunnelling_percent_of_conductivity": 2}, "structure": {"cell": {"a": 6.254, "b": 3.879, "c": 7.267}, "sites": [["V", "4c", 0.0299, 0.25, 0.1787], ["Rh", "4c", 0.1461, 0.25, 0.5633], ["As", "4c", 0.2538, 0.25, 0.8781]], "relaxed_in": "r²SCAN", "starting_structure": "a calculated one from the Materials Project"}, "ground_state": {"method": "r²SCAN", "program": "dft", "energy_above_hull_meV_per_atom": 0, "magnetic_order": "antiferromagnetic"}, "notes_on_the_results": {"notes": ["The conductivity would be 4% higher without four-phonon scattering, and 1% lower in the relaxation-time approximation.", "Our own correction for the longest sound waves, which phono3py's mesh samples poorly, gives 13% of the conductivity.", "By the fitted force constants, the lowest optical mode at Γ is 96 cm⁻¹, moving the atoms mostly along b, with 71% of its kinetic energy on Rh and 29% on As; and the lowest mode of the waves that double the cell, at q = (0, 0, 1/2), is 63 cm⁻¹, moving the atoms mostly along b, with 52% of its kinetic energy on Rh, 31% on As and 18% on V.", "A separate calculation of its harmonic spectrum, by frozen waves, found no imaginary mode at its own wavevectors.", "The remaining notes are on the crystal's structure and ground state.", "Calculated moments can open a gap as narrow as this crystal's in one that is really a metal, as r²SCAN's do in TaSe₂, though a real gap may also be wider."]}, "run_times": {"this_property": ["Drawing of randomly displaced supercells: 2 s on 4 vCPUs (AMD EPYC).", "r²SCAN single point, 122 runs (spin-polarised): from 44 s (36 atoms, 36 k-points) to 7.7 min (60 atoms, 4×4×4 k-mesh) on 16 vCPUs, summing to 4.0 h.", "phono3py and FourPhonon, phonon Boltzmann transport with three-phonon scattering and randomly sampled four-phonon processes, after a fit of force constants to given forces (12 atoms, 637 three-phonon q-points): 3.6 min on 16 vCPUs (AMD EPYC).", "Together these used 64 vCPU-hours."]}}